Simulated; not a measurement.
{"formula": "Cs2NbBr4F2", "space_group": "C2/m", "property": "a calculation that gave no result", "of": {"calculation": "magnetocrystalline anisotropy", "settings": {"functional": "r2SCAN", "self-consistent": false}}, "method": {"name": "magnetocrystalline anisotropy, for the crystal as relaxed in r²SCAN+rVV10", "program": "dft"}, "notes": ["The remaining notes are on the crystal's structure and ground state.", "Without a U, the gap in r²SCAN+rVV10 of a compound with moments on an open d shell can be several times too narrow.", "r²SCAN+rVV10 can choose the wrong magnetic order, or give one to a crystal that really has none."], "structure": {"cell": {"a": 9.865, "b": 10.727, "c": 7.298, "beta": 132.2}, "sites": [["Cs", "4g", 0, 0.2109, 0], ["Nb", "2c", 0, 0, 0.5], ["Br", "4h", 0, 0.2444, 0.5], ["Br", "4i", 0.288, 0, 0.9741], ["F", "4i", 0.1468, 0, 0.4169]], "relaxed_in": "r²SCAN+rVV10", "starting_structure": "a calculated one, made by putting other elements into a structure from the Materials Project or the Crystallography Open Database and relaxing it with the learned potential PET-OMat"}, "ground_state": {"method": "r²SCAN+rVV10", "program": "dft", "energy_above_hull_meV_per_atom": 3, "magnetic_order": "antiferromagnetic"}, "notes_on_the_results": {"notes": ["The anisotropy is not settled, since second variation couldn't be solved, and self-consistent runs alone aren't made for an order of so low a symmetry. The finest k-mesh has 30 points, with a smearing of 0.05 eV."]}, "run_times": {"this_calculation": ["r²SCAN single point with force-theorem magnetic anisotropy, stopped by an error (18 atoms, 30 k-points, spin-polarised): 89 s on 16 vCPUs (Intel Xeon).", "r²SCAN single point (18 atoms, 30 k-points, spin-polarised): 19 s on 16 vCPUs (Intel Xeon).", "pymatgen, Ewald sums of magnetic dipoles: 1 s on 4 vCPUs (AMD EPYC).", "Together these used 29 vCPU-minutes."]}}